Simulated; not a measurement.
{"formula": "Ca3Ga2N4", "space_group": "C2/c", "property": "surface energy and band edges", "of": {"face": "(1 0 0)", "termination": "half a plane of Ca, with CaN at 1.24 Å beneath it as cut"}, "method": {"name": "r²SCAN on a slab, with HSE06 for the band edges that are marked so", "program": "dft", "known_error": "In our tests on ten faces, ionisation energies were on average 0.4 eV off in HSE06 and 0.8 in r²SCAN, and up to 1.1 and 1.7 too low (MgO), and seven faces' affinities 0.3 and 0.4 eV off on average, and up to 0.9 and 1.2; the surface energy is untested."}, "notes": ["The band edges are the crystal's own, and leave out the face's states in the gap.", "The cut leaves half of one plane on each side, and a face that ends in a whole plane can have very different values.", "The cut breaks 21.6 Ca–N (2.42 to 2.60 Å) bonds per nm², for the two new faces together.", "The slab is bare and stoichiometric. A learned potential (PET-OMat) chose its cut and starting positions, from which r²SCAN relaxed it, with its middle held. A reconstruction may have been missed.", "The remaining notes are on the crystal's structure and ground state.", "The gap in r²SCAN is typically 20 to 30% too narrow, by our tests."], "caution": "Some of these results are doubtful; see the notes after them.", "structure": {"cell": {"a": 10.628, "b": 8.321, "c": 5.553, "beta": 91.19}, "sites": [["Ca", "4e", 0, 0.1016, 0.25], ["Ca", "8f", 0.1163, 0.3647, 0.5449], ["Ga", "8f", 0.203, 0.1192, 0.9054], ["N", "8f", 0.1178, 0.325, 0.0185], ["N", "8f", 0.158, 0.0812, 0.568]], "relaxed_in": "r²SCAN", "starting_structure": "a measured one from the Crystallography Open Database", "slab": {"atoms": 108, "thickness_A": 15.9, "surface_cell": {"a": 8.32, "b": 11.11, "gamma": 90.0}}}, "values": {"surface_energy_J_per_m2": 1.12, "ionisation_energy_eV": 2.12, "electron_affinity_eV": -0.44, "ionisation_energy_hse06_eV": 2.38, "electron_affinity_hse06_eV": -0.8, "gap_at_face_eV": 0.82, "empty_surface_states_below_conduction_bottom_eV": 1.74, "tensile_surface_stress_averaged_over_directions_N_per_m": 1.6, "outer_atoms_move_out_from_slab_middle_A": {"Ca": -0.12}}, "ground_state": {"method": "r²SCAN", "program": "dft", "energy_above_hull_meV_per_atom": 0, "magnetic_order": "none"}, "notes_on_the_results": {"notes": ["The lowest of the face's empty states lies only 1.30 eV under the vacuum level, and so may reach well outside the face."]}, "run_times": {"this_property": ["The learned potential PET-OMat, first guess at the structure, which DFT may not use (18 atoms): 14 s on 4 vCPUs (Intel Xeon).", "The learned potential PET-OMat, screening and relaxations of candidate slabs, 3 runs (at most 128 atoms): from 66 s (1 face) to 6.8 min (15 faces) on 16 vCPUs, summing to 10 min.", "r²SCAN relaxation in a fixed cell, 6 runs (cell with vacuum): from 20 s (36 atoms, 9 k-points, 7 steps) to 2.2 min (144 atoms, 4 k-points, 5 steps) on 16 vCPUs (AMD EPYC), summing to 5.9 min.", "r²SCAN single point, 7 runs (cell with vacuum): from 15 s (36 atoms, 12 k-points) to 88 s (144 atoms, 6 k-points) on 16 vCPUs (AMD EPYC), summing to 4.9 min.", "r²SCAN single point, 5 runs: from 10 s (18 atoms, 48 k-points) to 68 s (72 atoms, 12 k-points, cell with vacuum) on 4 vCPUs, summing to 2.6 min.", "r²SCAN single point with band energies, 3 runs (cell with vacuum): from 49 s (54 atoms, 12 k-points, bands at 29 k-points) to 3.2 min (144 atoms, 6 k-points, bands at 14 k-points) on 16 vCPUs (AMD EPYC), summing to 6.7 min.", "r²SCAN single point with band energies, 2 runs (18 atoms, 36 k-points, bands at 1 k-point): 10 to 11 s each on 4 vCPUs (AMD EPYC).", "HSE06 single point (18 atoms, 36 k-points): 11 s on 16 vCPUs (AMD EPYC).", "HSE06 single point, 2 runs (cell with vacuum): 35 min (72 atoms, 4 k-points) and 44 min (90 atoms, 2 k-points) on 32 vCPUs (AMD EPYC).", "HSE06 single point (36 atoms, 6 k-points, cell with vacuum): 5.8 min on 16 vCPUs (AMD EPYC).", "Together these used 51 vCPU-hours.", "These runs were for 3 cuts of its faces together."]}}